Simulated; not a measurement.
{"formula": "InGaAlSb3", "space_group": "Imm2", "property": "point defect", "of": {"defect": "Si on Al's site"}, "method": {"name": "r²SCAN+rVV10 supercell at one k-point, searched from several starting structures in PBEsol, corrected for its size, and set against HSE06's band edges", "program": "VASP 6.6.1, with our DFT code for the band edges and the permittivity, and pydefect 0.10.1 for the correction"}, "notes": ["Charges from +1 to −3 were calculated, in a supercell of 54 atoms whose images lie 13.3 Å apart. There, at one mean-value k-point, away from Γ, VASP relaxed 21 defect structures with PBEsol, and then, with r²SCAN+rVV10, the best at each charge that the defect held. A relaxation stops, often at its first step in the second functional, once it is predicted to gain under 4 meV more in the first or 8 meV in the second, and that gain is counted. One that runs out of steps may have up to 50 meV left. The size correction (after Kumagai and Oba) uses a static permittivity of 14.6 to 14.9 by axis.", "Only the nearest neighbours are listed, so longer bonds may be left out.", "The remaining notes are on the crystal's structure and ground state.", "Without spin–orbit coupling, a narrow gap in r²SCAN+rVV10 of a compound of Sb, Te, Hg or Tl can be too wide as well as too narrow.", "With spin–orbit coupling a gap in r²SCAN+rVV10 is usually too narrow, so it needn't be nearer the real one than the gap without."], "caution": "Some of these results are doubtful; see the notes after them.", "structure": {"cell": {"a": 4.417, "b": 4.424, "c": 18.834}, "sites": [["In", "2a", 0, 0, 0], ["Ga", "2a", 0, 0, 0.3305], ["Al", "2a", 0, 0, 0.6705], ["Sb", "2b", 0, 0.5, 0.2509], ["Sb", "2b", 0, 0.5, 0.5911], ["Sb", "2b", 0, 0.5, 0.9095]], "relaxed_in": "r²SCAN+rVV10", "starting_structure": "a calculated one from the Materials Project"}, "values": {"host_band_gap_eV": 0.95, "stable_charges": [1, 0], "transition_levels": [{"charges": "+1/0", "above_valence_band_eV": 0.94, "below_conduction_band_eV": 0.01, "kind": "shallow donor"}], "formation_energy_with_fermi_level_at_valence_band_top_eV": {"+1": 0.35, "0": 1.29, "-1": 2.44}, "formation_energy_with_fermi_level_in_mid_gap_eV": 0.82, "growth_for_these_energies": {"favours_the_defect": "most", "chemical_potentials_from_elements_at_0_K_eV": {"Si": 0.0, "Al": -0.48}, "in_equilibrium_with": ["the phases into which the crystal would decompose, in its place", "elemental Sb", "elemental Si", "solid InAlSb₂ from Alexandria", "solid InSb from the Materials Project"]}}, "ground_state": {"method": "r²SCAN+rVV10", "program": "our DFT code", "energy_above_hull_meV_per_atom": 13, "magnetic_order": "none"}, "notes_on_the_results": {"notes": ["Aligned by the mean electrostatic potential, HSE06's valence-band top lies 0.16 eV below r²SCAN+rVV10's, and its conduction-band bottom 0.17 eV above r²SCAN+rVV10's, whose gap is 0.62 eV with the supercell's settings. These values leave out spin–orbit coupling, which narrows the ground state's gap by 0.20 eV. Unless it is said below, a deep level stays put while those edges move, so its depth changes by that edge's shift.", "The level (+1/0) is shallow: no deeper state of its electron was found by a search that began in PBEsol, and a hydrogen-like model with a calculated band mass of 0.088 free-electron masses binds it by under 0.01 eV. No negative state was found to be stable in the gap (though the crossing (+1/−1) lies only 0.10 eV inside the conduction band).", "At a charge of +1, it has 4 Sb at 2.63 Å, where Al had 4 Sb at 2.67 Å.", "At a charge of −1 it or the atoms near it can rearrange, but the best such structure that was found misses being stable by 0.20 eV where it comes nearest: it has 3 Sb at 2.64 to 2.68 Å, 1 Al at 3.10 Å and 1 Ga at 3.19 Å, where Al had 4 Sb at 2.67 Å (of which 1 Sb is now 3.91 Å away), and lies 1.7 Å off the site.", "These energies put the crystal 13 meV per atom above its competing phases of other formulas, which is within the functional's error, so it is taken as level with them, which narrows the chemical potentials' range or fixes them.", "These numbers aren't settled, and are only for information. With the Fermi level at the valence-band top, the formation energy came out at 6.00 eV at a charge of −3.", "With the Fermi level at the valence-band top, the formation energy is 4.15 eV at a charge of −2. By these runs that charge is never stable, and in a larger cell the defect may not keep it."], "on_the_method": {"known_error": "Twenty donors' levels were 0.15 eV from measured ones on average, but the seven deeper than 0.1 eV were 0.4 off and the worst 1.4; formation energies were 0.5 eV off for Schottky and Frenkel pairs, nearly all in halides, and a like calculation of neutral oxygen vacancies was 0.8 eV off."}}, "run_times": {"this_property": ["Our DFT code, r²SCAN single point, 2 runs (6 atoms): 11 s (48 k-points) and 31 s (200 k-points) on 4 vCPUs (AMD EPYC).", "Our DFT code, r²SCAN single point with band energies, 2 runs (6 atoms, 147 k-points): 13 s (bands at 4 k-points) and 29 s (bands at 110 k-points) on 4 vCPUs (AMD EPYC).", "Our DFT code, HSE06 single point with band energies (6 atoms, 72 k-points, bands at 2 k-points): 49 s on 16 vCPUs (AMD EPYC).", "Our DFT code, r²SCAN single point with band energies (6 atoms, 147 k-points, bands at 4 k-points): 10 s on 4 vCPUs (AMD EPYC).", "Our DFT code, r²SCAN DFPT Γ-point phonons, permittivity and Born charges with their ground state (6 atoms, 200 k-points, further k-points of its own for the field's response): 73 s on 16 vCPUs (AMD EPYC).", "pydefect, finite-size charge corrections, 28 runs: 2 to 3 s each on 4 vCPUs (AMD EPYC), summing to 62 s.", "Its runs, timed or not, include those on the perfect crystal, and any on an element, but not those behind its hull of competing phases."]}}